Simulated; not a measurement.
{"title": "On α-AlF₃(01-12) with one added AlF₃ unit, one Al atom takes 1 CH₃ in exchange for the surface's halide", "sort": "ligand exchange", "process": "A model of a step in thermal atomic layer etching. Materials and reagents are varied systematically, so this pair needn't be a known or workable etch.", "surface": "α-AlF₃(01-12) with one added AlF₃ unit. The reacting atom is the added Al. It starts with 5 F as neighbours, of which 1 F is terminal.", "notation": "Each energy is that of its equation's right side less the left, so it's negative where energy is released. What isn't in square brackets is a gas.", "series": [{"series": "On fluorides and fluorinated surfaces, a metal atom takes 1 CH₃ in exchange for the surface's halide", "what_changes": "the surface", "here": "α-AlF₃(01-12) with one added AlF₃ unit"}, {"series": "On surfaces of AlF₃, a metal atom takes 1 CH₃ in exchange for the surface's halide", "what_changes": "the face or the site", "here": "α-AlF₃(01-12) with one added AlF₃ unit"}, {"series": "On α-AlF₃(01-12) with one added AlF₃ unit, one Al atom takes 1 of an anionic ligand in exchange for the surface's halide", "what_changes": "the ligand", "here": "CH₃"}, {"series": "On α-AlF₃(01-12) with one added AlF₃ unit, one Al atom takes one CH₃ after another", "what_changes": "their number", "here": 1}], "method": {"slab": "The slab was cut from the crystal, at r²SCAN+rVV10's lattice, as a stoichiometric and nonpolar one whose ending the learned potential PET-MAD chose. Both its sides were relaxed in r²SCAN+rVV10 before its lowest atoms were held. One formula unit was then put on top, in the lowest place that the potential found, as a model of a rough surface. For this record DFT relaxed all but the 56 held atoms of the slab's 196 (Al₄₉F₁₄₇), in a periodic cell of 13.87 by 13.87 Å at 88° (1.92 nm²) that is 32.5 Å high.", "dft": "Plane-wave PAW DFT in our DFT code, with a cutoff of 570 eV (around which the plane waves fade out), the Γ point alone, Gaussian smearing of 0.02 eV and a dipole correction. Each gas is one molecule in a box, at the same cutoff. Structures were converged on r²SCAN+rVV10's own forces, to 0.03 eV/Å unless a doubt says otherwise, by our optimiser, in which a learned potential only chooses the next point. Each energy is then a single point with a search for lower electronic states, magnetic ones included. The values in HSE06-D3(BJ), rev-vdW-DF2, RPBE and ωB97M-V are such single points on r²SCAN+rVV10's structures, and not those methods' own minima or saddles. RPBE has no dispersion term, so can put a state that dispersion binds, as it does a large adsorbed molecule, far too high.", "search": "Each changed surface was searched with the potential PET-MAD-S 1.6, learned from r²SCAN without spin, with D3(BJ) added, in 144 to 480 relaxations from random starts, short hot dynamics, ligands placed anew and hops of anions. Only forms in which every ligand is whole and bonded to the reacting atom, and no other metal atom has moved by over 1.6 Å, were counted. Those counts include a deeper search, from new starts and with more moves of anions, for the surface without its Al atom and 3 F. The vacancy was also searched without the limit on moves, which gained 0.1 eV at most. Molecules' shapes and spins were searched with the learned potential OrbMol-v2. DFT relaxed the lowest one or few of each, and its own lowest is given. A lower form may exist.", "crystal": "The bulk crystal is AlF₃ in the space group R-3c, relaxed in r²SCAN+rVV10, with a 5×5×5 mesh of k-points."}, "known_errors": ["This sort missed our check against the temperatures at which chlorosilanes and TiCl₄ begin to etch fluoride powders, which tests only an order. Over 17 cases, the energy of an atom's whole removal from one flat face in r²SCAN+rVV10 put 28 of 38 like pairs (74%) in the measured order, where the mark was 75% and chance gives 50%. Those cases rest on seven slabs, and no other ligand or sort of surface was tested.", "A search with twice the effort and another seed led DFT to a form of one of the changed surfaces over 0.1 eV lower in 11 of 46 repeated cases (by up to 1.33 eV). Those repeats were made without any deeper search. On halides, slabs with 1.5 to 2.1 times the atoms changed 12 cases' energies by 0.076 eV on average (2.1% of their mean size), and by at most 0.22. VASP, on the same structures and where it found the same total moments, changed 26 cases' energies by 0.035 eV on average (1.3% of their mean size), and by at most 0.18. A finer k-mesh changed 24 cases' energies by 0.007 eV on average (0.2% of their mean size), and by at most 0.08.", "With two or more ligands on the atom, one search alone can miss a far lower form. ", "Molecules and crystals passed our check of the changes between like cases, against measured or tabulated enthalpies, which include the vibrations that these energies lack. r²SCAN+rVV10's mean errors, with their shares of the enthalpies' mean size, were 0.17 eV (5%) for 19 sublimations of halides, 0.10 eV (9%) for 13 gaseous dimers and adducts, 0.31 eV (33%) for 9 gas reactions that each exchange two to four F for Cl (half of it from InF₃ alone) and 0.33 eV (35%) for 4 reactions that form gaseous acetylacetonates. In the first two groups its values mostly lie above the enthalpies. On r²SCAN+rVV10's structures the four shares were 4, 8, 50 and 52% in HSE06-D3(BJ); 11, 10, 39 and 46% in rev-vdW-DF2; 43, 42, 41 and 53% in RPBE; 4, 5, 35 and 24% in ωB97M-V.", "Energies are electronic ones, extrapolated to no smearing, with no zero-point, thermal or entropy terms and no spin–orbit coupling. They hold for this slab and coverage, and the slab's size wasn't varied for this case.", "These are differences between minima. No barrier was calculated, nor any decomposition of the ligands, and each gas is the one written molecule, though some would condense or form larger ones."], "values": [{"quantity": "energy to take up the last ligand from its acid", "definition": "[the starting surface] + CH₄ → [the surface with 1 CH₃ on its Al atom and 1 F fewer] + HF", "eV": {"r²SCAN+rVV10": 1.87, "HSE06-D3(BJ)": 1.71, "rev-vdW-DF2": 1.73, "RPBE": 1.71, "ωB97M-V": 1.77}, "agreement": "The 4 methods with dispersion agree on the sign, and span 0.16 eV, or 9% of r²SCAN+rVV10's value. RPBE, without dispersion, has the same sign as r²SCAN+rVV10."}, {"quantity": "energy for the atom to leave with its ligands", "definition": "[the surface with 1 CH₃ on its Al atom and 1 F fewer] → [the surface without its Al atom and 3 F] + AlF₂(CH₃)", "eV": {"r²SCAN+rVV10": 3.41, "HSE06-D3(BJ)": 3.11, "rev-vdW-DF2": 2.79, "RPBE": 1.73, "ωB97M-V": 3.24}, "agreement": "The 4 methods with dispersion agree on the sign, and span 0.62 eV, or 18% of r²SCAN+rVV10's value. RPBE, without dispersion, has the same sign as r²SCAN+rVV10."}, {"quantity": "energy for the atom to leave as its plain halide", "definition": "[the starting surface] → [the surface without its Al atom and 3 F] + AlF₃", "eV": {"r²SCAN+rVV10": 3.51, "HSE06-D3(BJ)": 3.19, "rev-vdW-DF2": 2.85, "RPBE": 1.82, "ωB97M-V": 3.32}, "agreement": "The 4 methods with dispersion agree on the sign, and span 0.66 eV, or 19% of r²SCAN+rVV10's value. RPBE, without dispersion, has the same sign as r²SCAN+rVV10."}, {"quantity": "energy of the whole removal from this site", "definition": "[the starting surface] + CH₄ → [the surface without its Al atom and 3 F] + AlF₂(CH₃) + HF", "eV": {"r²SCAN+rVV10": 5.28, "HSE06-D3(BJ)": 4.82, "rev-vdW-DF2": 4.52, "RPBE": 3.45, "ωB97M-V": 5.01}, "agreement": "The 4 methods with dispersion agree on the sign, and span 0.76 eV, or 14% of r²SCAN+rVV10's value. RPBE, without dispersion, has the same sign as r²SCAN+rVV10."}, {"quantity": "energy of the whole removal from the bulk crystal", "definition": "[one Al atom's share of the bulk crystal] + CH₄ → AlF₂(CH₃) + HF", "eV": {"r²SCAN+rVV10": 5.2, "HSE06-D3(BJ)": 4.77, "rev-vdW-DF2": 4.5, "RPBE": 3.44, "ωB97M-V": 4.95}, "agreement": "The 4 methods with dispersion agree on the sign, and span 0.70 eV, or 13% of r²SCAN+rVV10's value. RPBE, without dispersion, has the same sign as r²SCAN+rVV10."}, {"quantity": "dimerisation energy of the product", "definition": "2 AlF₂(CH₃) → (AlF₂(CH₃))₂", "eV": {"r²SCAN+rVV10": -2.16, "HSE06-D3(BJ)": -1.99, "rev-vdW-DF2": -1.83, "RPBE": -1.5, "ωB97M-V": -2.03}, "agreement": "The 4 methods with dispersion agree on the sign, and span 0.33 eV, or 15% of r²SCAN+rVV10's value. RPBE, without dispersion, has the same sign as r²SCAN+rVV10."}, {"quantity": "energy to take up the last ligand from another reagent", "definition": "[the starting surface] + Al(CH₃)₃ → [the surface with 1 CH₃ on its Al atom and 1 F fewer] + AlF(CH₃)₂", "eV": {"r²SCAN+rVV10": -0.3, "HSE06-D3(BJ)": -0.33, "rev-vdW-DF2": -0.37, "RPBE": -0.35, "ωB97M-V": -0.34}, "agreement": "The 4 methods with dispersion agree on the sign, and span 0.07 eV, or 23% of r²SCAN+rVV10's value. RPBE, without dispersion, has the same sign as r²SCAN+rVV10."}, {"quantity": "energy of the whole removal from this site by that reagent", "definition": "[the starting surface] + Al(CH₃)₃ → [the surface without its Al atom and 3 F] + AlF₂(CH₃) + AlF(CH₃)₂", "eV": {"r²SCAN+rVV10": 3.11, "HSE06-D3(BJ)": 2.78, "rev-vdW-DF2": 2.42, "RPBE": 1.39, "ωB97M-V": 2.89}, "agreement": "The 4 methods with dispersion agree on the sign, and span 0.69 eV, or 22% of r²SCAN+rVV10's value. RPBE, without dispersion, has the same sign as r²SCAN+rVV10."}], "states": {"about": "All of these are r²SCAN+rVV10's, unless a key names another method. An atom's number is its place in the cell, and a bonded neighbour is any atom within about 1.3 times the sum of the covalent radii. A slab's gap and edges are those of the whole thin slab at its k-points, surface states and underside included, so they aren't the material's own. Where a molecule has no bound empty level, its LUMO is a state of its box. The dipole is the whole cell's, and is positive where its positive end is on top. Numbers differ from state to state. Positions are those of the reacting atom, its ligands and their bonded neighbours, or of the atoms around a vacancy, with the vacuum along +z.", "each": [{"state": "the starting surface", "formula": "Al₄₉F₁₄₇", "bonded_neighbours_Å": {"Al193": "F195 1.63, F181 1.83, F196 1.84, F194 1.84, F183 1.85"}, "bonds_that_tie_it_to_the_surface_Å": {"Al193": [1.83, 1.84, 1.84, 1.85]}, "bader_charges_e": {"Al193": 2.64}, "gap_eV": {"r²SCAN+rVV10": 6.67, "HSE06-D3(BJ)": 8.11}, "band_edges_from_the_vacuum_eV": {"r²SCAN+rVV10": {"highest_filled": -9.94, "lowest_empty": -3.27}, "HSE06-D3(BJ)": {"highest_filled": -11.13, "lowest_empty": -3.02}}, "dipole_e_Å": 0.18, "positions_Å": "F181 3.50 0.83 16.38; F183 1.04 3.36 16.57; Al193 2.30 2.06 16.99; F194 1.07 0.82 16.41; F195 2.34 2.02 18.61; F196 3.59 3.25 16.41"}, {"state": "the surface with 1 CH₃ on its Al atom and 1 F fewer", "formula": "Al₄₉CH₃F₁₄₆", "other_starts_relaxed_by_dft_lie_higher_by_eV": [0.45, 0.52], "bonded_neighbours_Å": {"Al193": "F181 1.86, F194 1.88, F195 1.88, F183 1.89, C196 1.91"}, "bonds_that_tie_it_to_the_surface_Å": {"Al193": [1.86, 1.88, 1.88, 1.89]}, "ligands'_bonds_to_metal_atoms_Å": ["CH₃: C196–Al193 1.91"], "rise_from_its_starting_place_Å": 0.08, "bader_charges_e": {"Al193": 2.55, "C196": -0.77, "sum over the ligands": -0.73}, "gap_eV": {"r²SCAN+rVV10": 5.39, "HSE06-D3(BJ)": 6.37}, "band_edges_from_the_vacuum_eV": {"r²SCAN+rVV10": {"highest_filled": -8.25, "lowest_empty": -2.86}, "HSE06-D3(BJ)": {"highest_filled": -8.97, "lowest_empty": -2.6}}, "dipole_e_Å": 0.62, "positions_Å": "F181 3.51 0.82 16.38; F183 1.04 3.37 16.57; Al193 2.30 2.05 17.06; F194 1.07 0.80 16.40; F195 3.59 3.25 16.41; C196 2.34 1.98 18.97; H197 3.13 2.61 19.39; H198 1.40 2.31 19.41; H199 2.52 0.96 19.32"}, {"state": "CH₄", "formula": "CH₄", "bonded_neighbours_Å": {"H1": "C2 1.09"}, "bader_charges_e": {"H1": -0.01, "C2": 0.02}}, {"state": "HF", "formula": "HF", "bonded_neighbours_Å": {"H1": "F2 0.92"}, "bader_charges_e": {"H1": 0.72, "F2": -0.72}}, {"state": "the surface without its Al atom and 3 F", "formula": "Al₄₈F₁₄₄", "bonded_neighbours_Å": {"F180": "Al35 1.66", "F192": "Al45 1.66", "Al45": "F192 1.66, F173 1.84, F169 1.84, F182 1.85, F174 1.86, F168 1.90", "Al34": "F150 1.73, F173 1.76, F149 1.76, F148 1.76, F152 1.76", "Al47": "F146 1.73, F65 1.75, F169 1.76, F145 1.76, F175 1.76", "F182": "Al16 1.76, Al45 1.85", "Al16": "F101 1.73, F102 1.75, F100 1.76, F182 1.76, F103 1.76"}, "gap_eV": {"r²SCAN+rVV10": 6.76, "HSE06-D3(BJ)": 8.2}, "dipole_e_Å": 0.0, "positions_Å": "Al16 -2.95 3.88 14.53; Al34 3.98 3.88 14.53; Al45 0.55 3.86 14.92; Al47 0.38 0.41 14.53; F180 3.59 0.81 16.50; F182 -1.21 4.09 14.41; F192 0.24 4.27 16.49"}, {"state": "AlF₂(CH₃)", "formula": "AlCH₃F₂", "bonded_neighbours_Å": {"Al1": "F2 1.64, F3 1.64, C4 1.92"}, "bader_charges_e": {"Al1": 2.49, "F2": -0.88, "F3": -0.88, "C4": -0.78}, "homo_lumo_gap_eV": {"r²SCAN+rVV10": 7.12, "HSE06-D3(BJ)": 7.71}, "positions_Å": "Al1 8.09 7.55 8.19; F2 7.89 6.11 7.43; F3 8.32 7.49 9.82; C4 8.06 9.23 7.25; H5 8.87 9.88 7.58; H6 8.14 9.09 6.17; H7 7.12 9.76 7.45"}, {"state": "AlF₃", "formula": "AlF₃", "bonded_neighbours_Å": {"Al1": "F4 1.63, F3 1.63, F2 1.63"}, "bader_charges_e": {"Al1": 2.6, "F4": -0.87}}, {"state": "(AlF₂(CH₃))₂", "formula": "Al₂C₂H₆F₄", "bonded_neighbours_Å": {"Al1": "F2 1.64, F10 1.81, F3 1.81, C4 1.92", "Al8": "F9 1.64, F3 1.81, F10 1.81, C11 1.92"}, "bader_charges_e": {"Al1": 2.53, "Al8": 2.53, "F10": -0.91, "C11": -0.78}}, {"state": "Al(CH₃)₃", "formula": "AlC₃H₉", "bonded_neighbours_Å": {"Al1": "C2 1.95, C10 1.95, C6 1.95"}, "bader_charges_e": {"Al1": 2.35, "C10": -0.75}}, {"state": "AlF(CH₃)₂", "formula": "AlC₂H₆F", "bonded_neighbours_Å": {"Al1": "F2 1.66, C3 1.94, C7 1.94"}, "bader_charges_e": {"Al1": 2.41, "F2": -0.89, "C7": -0.77}}]}, "run_times": ["r²SCAN+rVV10 relaxation in our DFT code, with the learned potential PET-MAD choosing the steps, 6 runs (192 to 199 atoms): 95 to 221 s each on 16 vCPUs (AMD EPYC).", "r²SCAN+rVV10 single point in our DFT code, with a search for lower electronic states, 6 runs (192 to 199 atoms): 101 to 210 s each on 16 vCPUs (AMD EPYC, Intel Xeon).", "search for low forms with the learned potential PET-MAD and D3(BJ), 5 runs (192 to 199 atoms): 2,636 to 7,269 s each on 16 vCPUs (AMD EPYC, Intel Xeon).", "search for low forms with the learned potential PET-MAD and D3(BJ) (196 atoms): 4,768 s on 32 vCPUs (AMD EPYC).", "rev-vdW-DF2 single point in our DFT code, with a search for lower electronic states, 4 runs (192 to 199 atoms): 75 to 102 s each on 16 vCPUs (AMD EPYC).", "RPBE single point in our DFT code, with a search for lower electronic states, 4 runs (192 to 199 atoms): 63 to 93 s each on 16 vCPUs (AMD EPYC, Intel Xeon).", "HSE06-D3(BJ) single point in our DFT code, with a search for lower electronic states, 2 runs (196 to 199 atoms): 17 to 22 s each on one H200.", "ωB97M-V single point in our DFT code, with a search for lower electronic states, 2 runs (196 to 199 atoms): 52 to 60 s each on one H200.", "search for a molecule's low forms with the learned potential OrbMol-v2, 7 runs (2 to 13 atoms): 12 to 77 s each on 8 vCPUs (AMD EPYC).", "r²SCAN+rVV10 relaxation of a molecule in our DFT code, with the learned potential OrbMol-v2 choosing the steps, 7 runs (2 to 14 atoms): 12 to 34 s each on 16 vCPUs (AMD EPYC).", "r²SCAN+rVV10 single point of a molecule in our DFT code, with a search for lower electronic states, 7 runs (2 to 14 atoms): 29 to 50 s each on 8 vCPUs (AMD EPYC).", "rev-vdW-DF2 single point of a molecule in our DFT code, with a search for lower electronic states, 7 runs (2 to 14 atoms): 18 to 37 s each on 8 vCPUs (AMD EPYC).", "RPBE single point of a molecule in our DFT code, with a search for lower electronic states, 7 runs (2 to 14 atoms): 9 to 19 s each on 8 vCPUs (AMD EPYC).", "HSE06-D3(BJ) single point of a molecule in our DFT code, with a search for lower electronic states, 6 runs (2 to 13 atoms): 19 to 41 s each on 8 vCPUs (AMD EPYC).", "ωB97M-V single point of a molecule in our DFT code, with a search for lower electronic states, 4 runs (2 to 7 atoms): 63 to 83 s each on 8 vCPUs (AMD EPYC).", "HSE06-D3(BJ) single point in our DFT code, with a search for lower electronic states, 2 runs (192 atoms): 418 to 428 s each on 16 vCPUs (AMD EPYC).", "ωB97M-V single point in our DFT code, with a search for lower electronic states, 2 runs (192 atoms): 1,727 to 2,219 s each on 16 vCPUs (AMD EPYC).", "HSE06-D3(BJ) single point of a molecule in our DFT code, with a search for lower electronic states (14 atoms): 14 s on one H200.", "ωB97M-V single point of a molecule in our DFT code, with a search for lower electronic states, 3 runs (10 to 14 atoms): 19 s each on one H200.", "a run of our DFT code that needed more memory, 2 runs (10 to 13 atoms): 31 to 49 s each on 8 vCPUs (AMD EPYC).", "r²SCAN+rVV10 single point of the bulk crystal in our DFT code, with a search for lower electronic states (8 atoms): 4 s on 16 vCPUs (AMD EPYC).", "rev-vdW-DF2 single point of the bulk crystal in our DFT code, with a search for lower electronic states (8 atoms): 4 s on 16 vCPUs (AMD EPYC).", "RPBE single point of the bulk crystal in our DFT code, with a search for lower electronic states (8 atoms): 3 s on 16 vCPUs (AMD EPYC).", "HSE06-D3(BJ) single point of the bulk crystal in our DFT code, with a search for lower electronic states (8 atoms): 42 s on 16 vCPUs (AMD EPYC).", "ωB97M-V single point of the bulk crystal in our DFT code, with a search for lower electronic states (8 atoms): 23 s on one H200."]}